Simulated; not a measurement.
{"formula": "YAl2Ge2", "space_group": "P-3m1", "property": "vacancy", "of": {"defect": "Ge vacancy", "charge": 0}, "method": {"name": "r²SCAN supercell, relaxed in a fixed cell", "program": "dft", "known_error": "In 25 pure metals the vacancy's energy was 0.3 eV from the measured one on average and up to 1.1 eV off; no alloy or metallic compound was checked, and of magnetic compounds only two oxides, whose O vacancies were 0.3 and 0.9 eV too high."}, "notes": ["It is in a supercell of 50 atoms that repeats every 9.9 Å.", "Its cell was run without spin, so no moment was looked for.", "In the compound the chemical potential of Ge is at most its element's, and wherever it is lower, the vacancy costs less by as much."], "structure": {"cell": {"a": 4.238, "c": 6.656}, "sites": [["Y", "1a", 0, 0, 0], ["Al", "2d", "1/3", "2/3", 0.3566], ["Ge", "2d", "1/3", "2/3", 0.7398]], "relaxed_in": "r²SCAN", "starting_structure": "a measured one from the Crystallography Open Database"}, "values": {"formation_energy_with_its_atom_put_in_its_element_eV": 1.24, "the_same_with_no_atom_moved_eV": 2.57, "element_as": "Ge (space group Fd-3m)", "change_of_net_moment_muB": null}, "ground_state": {"method": "r²SCAN", "program": "dft", "energy_above_hull_meV_per_atom": 0, "magnetic_order": "none"}, "notes_on_the_results": {"notes": ["Relaxing moves the nearest atoms: 4 Al by between 0.83 Å inwards and 0.11 Å outwards; 3 Y by 0.02 Å outwards. The distances that shorten by 0.4 Å or more, to under 3.6 Å, are 3 Al–Al from 4.24 to 2.85 Å.", "A learned potential (PET-OMat) gave DFT its first guess, and found no other low minimum by pushing the atoms around this vacancy. From the undistorted crystal, DFT reached the same energy."]}, "run_times": {"this_property": ["The learned potential PET-OMat, relaxations of a supercell with a vacancy (49 atoms, 1 defect position): 32 s on 16 vCPUs (Intel Xeon).", "r²SCAN relaxation in a fixed cell, 3 runs (18 k-points): from 35 s (50 atoms, 4 steps) to 53 s (49 atoms, 9 steps) on 16 vCPUs (AMD EPYC), summing to 2.1 min.", "r²SCAN single point, 2 runs (5 atoms): 8 s (180 k-points) and 30 s (1,500 k-points) on 4 vCPUs (AMD EPYC).", "r²SCAN single point, 2 runs (49 atoms): 25 s (18 k-points) and 1.8 min (150 k-points) on 16 vCPUs (AMD EPYC).", "Together these used 80 vCPU-minutes.", "Its runs, timed or not, include those on the perfect crystal, but not any shared ones behind its element's energy."]}}